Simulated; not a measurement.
{"formula": "Y5GeSe5", "space_group": "C2/m", "property": "relaxed structure and formation energy", "method": {"name": "r²SCAN+rVV10", "program": "dft"}, "notes": ["A learned potential took the relaxation's first steps, and DFT finished it. No distortion of lower symmetry was looked for, except any that an order of spins or orbitals brings, so the crystal may be unstable against one.", "The hull is built from a list of measured and predicted phases of these elements, in the same method. Most of those were relaxed by a learned potential and then loosely by DFT, which in a few left the potential's cell as it was.", "In our tests the cohesive energies of 22 transition metals missed by 0.4 eV per atom on average, and a compound carries its elements' errors in proportion.", "The states at the Fermi level are averaged over about 0.1 eV.", "A label such as Y1 counts that element's sites, in the structure's order.", "The formation energy is relative to hcp Y (ferromagnetic in r²SCAN+rVV10, unlike the real metal; the moments lower that metal by about 40 meV per Y atom), diamond Ge and trigonal Se.", "Our list of phases has no other structure of this formula, so none was compared."], "structure": {"cell": {"a": 12.917, "b": 5.745, "c": 8.133, "beta": 108.43}, "sites": [["Y", "2a", 0, 0, 0], ["Y", "4i", 0.3376, 0, 0.6692], ["Y", "4i", 0.3407, 0, 0.1708], ["Ge", "2b", 0, 0.5, 0], ["Se", "2d", 0, 0.5, 0.5], ["Se", "4i", 0.1701, 0, 0.3344], ["Se", "4i", 0.1696, 0, 0.8358]], "relaxed_in": "r²SCAN+rVV10", "before_relaxation": {"source": "a calculated one from the Alexandria database", "space_group": "C2/m", "cell": {"a": 13.005, "b": 5.787, "c": 8.185, "beta": 108.35}, "sites": [["Y", "2a", 0, 0, 0], ["Y", "4i", 0.3379, 0, 0.6692], ["Y", "4i", 0.3404, 0, 0.171], ["Ge", "2b", 0, 0.5, 0], ["Se", "2d", 0, 0.5, 0.5], ["Se", "4i", 0.1697, 0, 0.3347], ["Se", "4i", 0.1697, 0, 0.836]]}}, "values": {"formation_energy_eV_per_atom": -2.022, "energy_above_hull_meV_per_atom": 0, "cohesive_energy_eV_per_atom": 5.59, "band_gap_eV": 0.0, "states_at_fermi_level_per_eV_per_atom": 0.2, "unenhanced_sommerfeld_coefficient_mJ_per_K2_per_mol_of_atoms": 0.46, "density_g_per_cm3": 5.29, "volume_Å3_per_atom": 26.03, "magnetic_order": "none", "dimensions_of_bonding": 3, "is_polar": false, "nearest_neighbours_Å": {"Y–Se": 2.81, "Y–Ge": 2.82}, "neighbours": {"Y1": "2 Ge at 2.87 Å and 4 Se (2 at 2.90 and 2 at 2.91 Å)", "Y2 and Y3": "1 Ge at 2.82 to 2.84 Å and 5 Se at 2.81 to 2.92 Å", "Ge": "6 Y (2 at 2.82, 2 at 2.84 and 2 at 2.87 Å) [octahedron]", "Se1": "4 Y (2 at 2.81 and 2 at 2.85 Å)", "Se2 and Se3": "5 Y at 2.87 to 2.92 Å"}, "shortest_distances_of_other_pairs_Å": {"Y–Y": 3.94}, "lowest_mixture_of_other_formulas": [{"formula": "Y3GeSe2", "space_group": "Immm", "share_of_atoms": 0.545, "formation_energy_eV_per_atom": -1.843, "structure_is_from": "OQMD"}, {"formula": "Y2Se3", "space_group": "Fddd", "share_of_atoms": 0.455, "formation_energy_eV_per_atom": -2.192, "structure_is_from": "the Materials Project"}], "energy_above_that_mixture_meV_per_atom": -20}, "notes_on_the_results": {"notes": ["Through its 4 Se, Y1 shares edges with 2 Y, and corners with 12 Y (Y–Se–Y 88 to 180°). Through its 5 Se, Y2 shares edges with 5 Y, and corners with 9 Y (Y–Se–Y 88 to 180°). Through its 5 Se, Y3 shares edges with 6 Y, and corners with 7 Y (Y–Se–Y 88 to 180°). That count leaves out Ge.", "The relaxed crystal is itself among the listed phases, one from Alexandria.", "No lower state came from starting with parallel spins."], "on_the_method": {"known_error": "On compounds with a large volume per atom in our tests, it missed measured formation enthalpies by 0.06 eV per atom and volumes by 1.7% on average. Its competing phases and elements may have used any of our builds. Put on one zero, their energies agreed within 0.13 meV per atom in nine of ten, but about one magnetic run in fifty ended in another state."}}, "run_times": {"relaxation_and_ground_state": ["The learned potential PET-MAD, first guess at the structure, which DFT may not use (11 atoms): 20 s on 4 vCPUs (Intel Xeon).", "r²SCAN+rVV10 single point, 4 runs (11 atoms): from 10 s (120 k-points, light settings) to 52 s (288 k-points) on 4 vCPUs, summing to 2.1 min.", "r²SCAN+rVV10 single point (11 atoms, 120 k-points, spin-polarised, light settings): 7 s on 16 vCPUs (Intel Xeon 6975P-C).", "r²SCAN+rVV10 relaxation (11 atoms, 135 k-points, 5 steps): 11 s on 16 vCPUs (AMD EPYC).", "r²SCAN+rVV10 single point with band energies (11 atoms, 200 k-points, bands at 236 k-points): 3 s on one H100 GPU.", "Together these used 15 vCPU-minutes and 3 s of an H100."]}}